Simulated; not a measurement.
{"formula": "BaHf2CuAs4", "space_group": "Cmcm", "property": "orbital make-up of the electronic states", "method": {"name": "r²SCAN, with Löwdin's projections of the states", "program": "our DFT code", "known_error": "In our tests on 61 crystals, our DFT code and VASP agreed within 0.05 eV on a centre and 1 point on a share nine times in ten, but another choice of orbitals often changes a share by 10 to 60% of itself, and typically moves a centre by 0.1 eV, or by 0.3 for an early metal's d and 0.7 for a metal's p."}, "notes": ["Our DFT code projects the states on free atoms' orbitals, made orthogonal by Löwdin's method, and our own script averages over energy, so counts and shares are approximate.", "A shell's centre is the mean energy of the middle 80% of its filled states, over all its element's atoms, and its marks are the means around their 10% and 90% points. Its count includes its share of the bonds, so a formally empty shell has one too.", "Energies are from the Fermi level, and states are counted down to −12 eV, or −17 for Ba 5p, Hf 5d, As 4s and As 4p. A shell may have gaps between its marks, so its centre is a mean and needn't be a level. Weight in a distant band can pull a mark far out, and the centre too.", "Densities of states are of both spins, and are converged to about 5%, except beside narrow peaks and in dips. Those at the Fermi level are averaged over about 0.1 eV, so beside a steep edge they take in its tail.", "The rest of the states lies in shells that aren't named, such as most elements' outer s, or in no orbital, as between the atoms. Most metals' empty p shells aren't projected on, so their neighbours' counts and shares take in part of that weight.", "The empty d shell of Ba is projected on for the shares, and not for the counts.", "The d shell of Ba is wide enough to take in part of the neighbours' states, so its weight at the Fermi level can be too high.", "These states are calculated without spin–orbit coupling, which would split Ba 5p and Hf 5d."], "values": {"filled_shells": {"Ba 5p": {"electrons_per_atom": 6.0, "centre_eV": -13.14, "lower_mark_eV": -13.6, "upper_mark_eV": -11.6}, "Hf 5d": {"electrons_per_atom": 2.8, "centre_eV": null, "lower_mark_eV": null, "upper_mark_eV": -0.9}, "Cu 3d": {"electrons_per_atom": 9.7, "centre_eV": -3.13, "lower_mark_eV": -4.1, "upper_mark_eV": -1.5}, "As 4s": {"electrons_per_atom": 1.6, "centre_eV": -10.68, "lower_mark_eV": -11.9, "upper_mark_eV": -7.9}, "As 4p": {"electrons_per_atom": 4.1, "centre_eV": -2.6, "lower_mark_eV": -4.7, "upper_mark_eV": -0.6}}, "states_at_the_fermi_level_per_eV_per_atom": 0.31, "mean_states_per_eV_per_atom_in_ranges_from_the_fermi_level": {"−1.5 to 0 eV": 0.61, "−0.3 to 0 eV": 0.35, "0 to 0.3 eV": 0.24, "0 to 1.5 eV": 0.22}, "shares_at_the_fermi_level_percent": {"As 4p": 58, "Hf 5d": 20, "Cu 3d": 10, "Ba 5d": 6, "As 4s": 1, "the rest": 4}, "states_at_the_fermi_level_per_eV_per_atom_of_its_element": {"Ba 5d": 0.14, "Hf 5d": 0.25, "Cu 3d": 0.26, "As 4s": 0.007, "As 4p": 0.36}}, "structure": {"cell": {"a": 3.948, "b": 13.672, "c": 13.532}, "sites": [["Ba", "4c", 0, 0.1158, 0.25], ["Hf", "8f", 0, 0.3727, 0.0622], ["Cu", "4c", 0, 0.8398, 0.25], ["As", "4a", 0, 0, 0], ["As", "4c", 0, 0.4348, 0.25], ["As", "8f", 0, 0.2577, 0.6038]], "relaxed_in": "r²SCAN", "starting_structure": "a calculated one from the Alexandria database"}, "ground_state": {"method": "r²SCAN", "program": "our DFT code", "energy_above_hull_meV_per_atom": 4, "magnetic_order": "none"}, "notes_on_the_results": {"notes": ["Part of Hf 5d lies far down, among the s bands, which pull its lower mark down to −8.9 eV, and can pull its centre too, which comes out at −3.04 eV, so neither is given as a value.", "Within 1.5 eV of the Fermi level the density of states, per eV and atom and averaged over about 0.1 eV, is highest (0.76) at −1.40 eV. Within 1.5 eV of the Fermi level it is lowest (0.11) at +0.80 eV."]}, "run_times": {"this_property": ["Our DFT code, r²SCAN single point with density of states, 2 runs (16 atoms, 243 k-points, 1,445-point k-mesh for the density of states): 94 s to 2.0 min each on 16 vCPUs.", "Of these, the runs added for the analysis of the shells (methods run: r²SCAN) used 32 vCPU-minutes.", "Of these, the runs added for the analysis of the Fermi level (methods run: r²SCAN) used 25 vCPU-minutes.", "A calculation may also rest on runs that weren't added for it."]}}